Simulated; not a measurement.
{"formula": "LiTl2MnBr6", "space_group": "P2_1/c", "property": "electric field gradients and quadrupole couplings", "method": {"name": "r²SCAN+U+rVV10 (U = 1.7 eV on Mn)", "program": "dft", "known_error": "In our tests on 74 crystals, none a known magnet or with a U, 83 quadrupole couplings lay typically 10% from the measured ones, but small ones can be far off, and in four salts with nearly degenerate d orbitals Fe's Mössbauer splittings were mostly 1.6 to 3 times too large."}, "notes": ["The gradients are for atoms at rest. Vzz is the tensor's principal value of largest size. A coupling is the size of eQVzz/h, for the isotope's tabulated quadrupole moment Q (Stone, IAEA, INDC(NDS)-0833, 2021). A site's number counts its element's sites in the structure's order.", "Spin–orbit coupling is left out, which can move the gradients at and beside Tl. In our tests it moved some heavy elements' by next to nothing, and Bi's in Bi₂Se₃ by over half.", "We haven't compared a gradient at Tl with measurement, so the known error doesn't cover it.", "The gradients are those of the magnetic state, whose order, uneven filling of the orbitals or slight distortion can give a site a gradient or an asymmetry that the structure's symmetry forbids. Where it makes a site's atoms differ, the largest is given. An NQR line leaves out the hyperfine field of that order, which would split it.", "The remaining notes are on the crystal's structure and ground state.", "In our tests on five chlorides and bromides, the gap in r²SCAN with a U was up to 1.5 eV too narrow.", "r²SCAN+U+rVV10 can choose the wrong magnetic order, or give one to a crystal that really has none."], "caution": "The crystal's structure or ground state is in some doubt; see the notes after the results.", "structure": {"cell": {"a": 7.07, "b": 7.535, "c": 12.604, "beta": 123.44}, "sites": [["Li", "2a", 0, 0, 0], ["Tl", "4e", 0.2296, 0.0676, 0.7572], ["Mn", "2d", 0.5, 0, 0.5], ["Br", "4e", 0.1786, 0.1847, 0.4696], ["Br", "4e", 0.2657, 0.6959, 0.4767], ["Br", "4e", 0.3228, 0.5105, 0.764]], "relaxed_in": "r²SCAN+U+rVV10 (U = 1.7 eV on Mn)", "starting_structure": "a calculated one from the Open Quantum Materials Database"}, "values": {"sites": {"Li": {"Vzz_1e21_V_per_m2": -0.139, "asymmetry": 0.09, "isotope": "7Li", "quadrupole_coupling_size_MHz": 0.134, "highest_NQR_line_MHz": 0.067}, "Tl": {"Vzz_1e21_V_per_m2": 4.74, "asymmetry": 0.11}, "Mn": {"Vzz_1e21_V_per_m2": -1.28, "asymmetry": 0.32, "isotope": "55Mn", "quadrupole_coupling_size_MHz": 10.2, "highest_NQR_line_MHz": 3.01}, "Br1": {"Vzz_1e21_V_per_m2": 30.9, "asymmetry": 0.02, "Vzz_axis": "towards a neighbouring Mn", "isotope": "79Br", "quadrupole_coupling_size_MHz": 231, "highest_NQR_line_MHz": 115}, "Br2": {"Vzz_1e21_V_per_m2": 11.2, "asymmetry": 0.1, "Vzz_axis": "towards a neighbouring Mn", "isotope": "79Br", "quadrupole_coupling_size_MHz": 83.6, "highest_NQR_line_MHz": 41.9}, "Br3": {"Vzz_1e21_V_per_m2": 30.2, "asymmetry": 0.06, "Vzz_axis": "towards a neighbouring Mn", "isotope": "79Br", "quadrupole_coupling_size_MHz": 225, "highest_NQR_line_MHz": 113}}}, "ground_state": {"method": "r²SCAN+U+rVV10", "program": "dft", "energy_above_hull_meV_per_atom": 64, "magnetic_order": "ferromagnetic"}, "notes_on_the_results": {"notes": ["By Löwdin's projections, Br1's p orbital along the axis of Vzz holds 1.67 electrons, and the two across it 1.87 each on average; Br2's p orbital along the axis of Vzz holds 1.83 electrons, and the two across it 1.85 each on average; Br3's p orbital along the axis of Vzz holds 1.68 electrons, and the two across it 1.87 each on average. These counts move charge from anions to cations, so they compare only between sites with like neighbours, and to about 0.03 electron. In our tests such counts followed large changes of a gradient, but not always those of about 10%.", "The remaining notes are on the crystal's structure and ground state.", "The electrons with a U may settle in several states, and this is the lowest that a search found in this cell."]}, "run_times": {"this_property": ["r²SCAN+U+rVV10 single point with electric field gradients (20 atoms, 72 k-points, spin-polarised): 72 s on 16 vCPUs (Intel Xeon).", "r²SCAN+U+rVV10 single point (20 atoms, 72 k-points, spin-polarised): 76 s on 16 vCPUs (Intel Xeon).", "Together these used 39 vCPU-minutes."]}}